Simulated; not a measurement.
{"material": "amorphous Ni₆₁Ta₂₉Si₁₀", "nominal_atomic_percent": {"Ni": 61.0, "Si": 10.0, "Ta": 29.0}, "how_its_cells_were_made": "The learned potential PET-MAD-S 1.6 cooled 6 melts of about 100 atoms (starting temperature 2200 to 2700 K) at 25 to 30 K/ps, with its pressure corrected to DFT's, to 45% of their starting temperature, and then to 300 K in a few ps. VASP, in r²SCAN at one k-point, without spin, then relaxed each glass's atoms and volume at 0 K. So fast a quench leaves more disorder than a real glass has, and the composition may really crystallise or unmix.", "cell": "Number 3 of 6. One cell's values scatter about the glass's.", "atoms_in_the_cell": {"Ni": 60, "Si": 10, "Ta": 28}, "structure": {"method": "A learned potential's quench, relaxed in r²SCAN by VASP.", "cubic_cell_side_angstrom": 10.757, "positions_angstrom": {"Ni": [[3.02, 7.44, 7.38], [5.16, 0.61, 2.75], [8.94, 9.98, 8.09], [8.44, 7.57, 7.57], [3.57, 5.19, 7.84], [9.96, 8.98, 6.26], [7.25, 1.01, 7.72], [1.63, 5.74, 1.85], [7.38, 3.03, 9.55], [2.79, 9.82, 6.97], [0.51, 7.6, 3.2], [6.47, 2.07, 5.49], [0.77, 1.83, 9.71], [2.29, 1.33, 6.21], [7.53, 5.69, 1.86], [10.09, 8.08, 9.44], [6.08, 10.43, 4.74], [10.55, 1.94, 5.87], [0.44, 1.78, 1.57], [9.09, 8.82, 1.03], [4.58, 2.86, 1.82], [0.59, 10.55, 5.04], [6.77, 10.07, 1.01], [8.95, 0.52, 1.58], [6.72, 9.42, 7.11], [4.19, 6.85, 9.43], [2.29, 3.45, 2.53], [5.19, 6.46, 1.71], [7.72, 5.38, 8.55], [9.51, 1.62, 8.28], [1.88, 3.64, 5.34], [2.63, 2.33, 0.37], [1.36, 5.72, 6.62], [10.02, 5.75, 2.09], [5.66, 4.37, 6.22], [4.85, 2.64, 10.11], [1.54, 5.73, 4.19], [4.67, 9.11, 8.4], [9.66, 3.92, 9.4], [3.0, 7.27, 0.63], [4.37, 0.46, 0.43], [8.66, 7.41, 3.16], [4.01, 4.88, 3.15], [6.5, 6.55, 10.4], [7.8, 9.75, 3.19], [3.05, 9.51, 1.8], [2.62, 3.59, 9.18], [8.53, 5.08, 3.92], [8.66, 2.72, 4.51], [5.57, 2.62, 7.85], [5.36, 8.89, 2.9], [7.89, 0.43, 9.9], [5.49, 4.71, 9.13], [1.84, 0.0, 0.25], [10.04, 5.75, 7.93], [0.58, 10.08, 2.45], [7.71, 8.32, 5.28], [1.52, 1.62, 3.91], [7.8, 5.68, 6.13], [10.1, 4.35, 5.82]], "Si": [[7.03, 7.87, 1.58], [5.67, 0.28, 9.28], [9.36, 2.05, 10.6], [2.82, 1.09, 2.16], [6.34, 4.33, 0.54], [9.82, 9.2, 3.98], [7.33, 1.25, 3.38], [0.56, 7.72, 7.58], [3.52, 3.08, 7.02], [10.05, 1.15, 3.51]], "Ta": [[9.06, 6.09, 10.54], [8.49, 0.27, 5.71], [6.26, 6.58, 4.18], [10.33, 10.41, 10.3], [3.08, 1.02, 8.93], [2.25, 8.92, 9.38], [0.53, 10.75, 7.54], [4.84, 0.49, 6.68], [1.7, 8.21, 5.28], [3.63, 4.81, 0.44], [7.44, 8.71, 9.6], [3.98, 2.42, 4.37], [8.67, 3.41, 1.82], [0.71, 3.41, 7.67], [5.89, 6.79, 7.49], [6.64, 1.74, 0.88], [0.65, 3.99, 0.41], [6.34, 3.76, 3.49], [9.93, 6.7, 5.31], [8.13, 3.34, 7.0], [3.71, 5.71, 5.47], [1.53, 6.08, 9.41], [3.21, 10.34, 4.27], [0.07, 3.8, 3.52], [4.85, 8.74, 0.24], [3.34, 7.38, 3.12], [0.71, 7.98, 0.87], [4.72, 8.46, 5.58]]}}, "density": {"method": "The volume that VASP's r²SCAN gave after the learned potential's quench.", "known_error": "Against 31 measured amorphous metals it was 3% high on average, and its root-mean-square error in a change was 9%.", "g_per_cm3": 11.8}, "resistivity": {"method": "Calculated by the Kubo–Greenwood formula, in r²SCAN without spin, by our plane-wave PAW DFT code, at 500 eV on a shifted 3×3×3 mesh. The formula's delta function is broadened to a half-width of 0.1 eV at 1/e of its height. The conductivity is averaged over the axes. The structure is VASP's relaxed one, with no thermal motion, so the temperature enters only by the Fermi function. Spin–orbit coupling, localisation beyond the cell, and a real sample's impurities, voids and surfaces are left out.", "known_error": "It narrowly missed our bar on 93 measured amorphous metals with under 40% of Mn, Fe and Co. It was about 10% low on average, and the root-mean-square error of the logarithm was 26% (32% among films), against 53% for one constant. By a split made afterwards, the 71 that are based on transition metals give 21% against 28%, with 83% of clearly different pairs in the right order, where our bar is 85%. All ten that measure over 300 µΩ cm came out at 0.4 to 0.7 of that. Only one of the 93 held nitrogen, and none was a boride or phosphide of an early transition metal.", "at_300_k_microohm_cm": 172.0, "at_other_broadenings_microohm_cm": {"0.05 eV": 176.0, "0.2 eV": 166.0, "0.4 eV": 163.0}, "notes_on_the_results": {"cautions": ["Among the checked alloys that were calculated at 100 to 200 µΩ cm, one constant did as well as this method (22%), so a small difference from another such alloy may not be real."]}}, "density_of_states": {"method": "Our sums over the same levels, in r²SCAN without spin, by our plane-wave PAW DFT code, each broadened by exp(−x²/s²) with s = 0.15 eV, and counting both spins.", "known_error": "It wasn't checked against measurements. A measured Sommerfeld coefficient is larger than the bare one, by the electrons' coupling to vibrations and spins.", "at_the_fermi_level_per_ev_and_atom": 0.7}, "run_times": ["r²SCAN ground state and Kubo–Greenwood sums in our DFT code (98 atoms): 236 s on 16 vCPUs (AMD EPYC)."]}